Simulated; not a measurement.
{"film": "amorphous In–Ga–Zn oxide (In:Ga:Zn = 1:2:1)", "defect": "one H in an oxygen vacancy", "method": "Plane-wave PAW DFT in VASP 6.6.1, with the potentials In_d, Ga_d_GW, Zn, O and H, at 450 eV, in a periodic amorphous cell of about 72 metal atoms, made self-consistent at the one k-point (¼, ¼, ¼). Each run begins with a rough one in PBEsol, which in a charged cell gives a BRMIX warning, as it starts from neutral atoms. Every run is a single point at a structure that r²SCAN relaxed in our DFT code, in a cell that a learned potential had quenched. A defect's structure is a minimum from a search about one site. It needn't be the lowest there, nor its charge the stable one. The cell has one defect for about 100 O, and a uniform background cancels any charge. Its O are matched to the perfect film's by the least movement, which also names any vacant site, and a distance from the defect is from the nearest of that site and its H. r²SCAN and LAK are meta-GGAs, and HSE06 is a screened hybrid. A quadrupole coupling, as NMR sees it, is C_Q = eQV_zz/h, where V_zz is the largest principal value in size of the electric field gradient at the nucleus, with the atoms at rest and no spin. η is that tensor's asymmetry, from 0 to 1, and near 1 the sign of C_Q means little. Q is 2.85783 for ²H, −25.58 for ¹⁷O, 772 for ¹¹⁵In, 107 for ⁷¹Ga and 122 for ⁶⁷Zn, in mb (Pyykkö, Mol. Phys. 116, 1328, 2018), the last good to 8%. The cores are frozen, so their polarisation is left out. The atoms described are any H, any hydroxyl's O, the nearest metal to any H on metal and, where electrons are trapped, the nearby metal or pair of metals whose spheres gain most s electrons in r²SCAN. Beside an H, those must also match the metals that hold the electrons in our DFT code. If that leaves no O or no metal, the most changed one is added, which is that within 4 Å whose 1s level the defect moves most, up or down. In, Ga and Zn count as bonded to O within 2.65, 2.35 and 2.5 Å, and to H within 2.45, 2.2 and 2.25, and H to O within 1.3.", "film's_making": "The film is modelled by 8 cubic, periodic and stoichiometric cells of 171 atoms, with no surface and no hydrogen of their own. A learned potential cooled each from a melt, at 10 K/ps from 1,900 to 700 K, at no pressure. r²SCAN relaxed the cells to zero pressure, though a cube keeps a shear stress of about 1 GPa, and aged them: it put a vacancy (neutral, and +2) or a proton at each O, or a hydride beside each metal atom, relaxed, undid that and relaxed again, and kept any form that was over 0.04 eV lower with no O–O or metal–metal bond. A wider search can still find lower ones. A sputtered or ALD film isn't made so, and its structure may differ.", "known_errors": "Against PySCF's r²SCAN with all electrons in 11 small molecules, the gradients at In, Ga and Zn were on average 10 to 12% too small with the usual potentials, and 2 to 4% with semicore ones, which free the next s and p shells. With either they were about 4% too small at O, and 3% too large at H. In four cells of amorphous InGaZnO₄, semicore potentials raised In's by 10%, Ga's by 9% and Zn's by 4%. No value here is corrected for that. In five defects' cells with the usual potentials, a cutoff of 600 eV or four k-points moved an element's in r²SCAN by under 1% on average. No larger cell was tried, and no second code has repeated a film.", "lab_check": "Against seven measured couplings of Zn, Ga and O in crystalline oxides and hydroxides, r²SCAN's median miss was 20%, which misses our bar of 15%, LAK's 20% and HSE06's 18%. r²SCAN's were 20 to 26% too small at three Ga, 43% at the one Zn, and up to 17% too large at three O. With semicore potentials, which we tried afterwards, its median miss was 18%. We found none at In or H, or in a film.", "series": "Quadrupole couplings: single H atoms in oxygen vacancies in amorphous In–Ga–Zn oxide (In:Ga:Zn = 1:2:1)", "cell": {"name": "cell 5, site 151", "atoms_with_no_defect": "In18 Ga36 Zn18 O99", "side_Å": 13.03, "film's_density_g/cm³": 5.66}, "charge": "+1", "hydrogen_is": "H on metal", "metals_about_the_vacant_site_in_the_perfect_film": "InGa2", "atoms_within_4_Å_of_the_defect_or_described_below,_by_their_numbers_in_this_cell,_xyz_in_Å": "the vacant site: -0.16 -0.14 0.30; H 170: 0.00 0.00 0.00; Ga 44: -0.58 0.06 -1.50; In 17: 1.53 1.04 0.74; Ga 51: -0.96 -0.77 2.43; O 89: -0.11 0.83 2.45; O 119: -0.17 -2.59 -0.67; Zn 67: 1.00 -2.58 0.86; O 150: 2.39 -1.22 0.71; O 120: -1.04 1.88 -1.86; O 75: -2.38 -0.33 -1.52; O 73: 0.57 -0.16 -2.86; O 136: 2.64 0.66 -1.29; O 139: 0.95 2.87 0.01; O 112: 0.22 -2.06 2.62; O 117: -2.61 -1.26 2.02; Ga 18: 3.10 -1.13 -1.02; In 3: -3.65 -1.02 0.07; Ga 29: -2.92 1.61 -1.44; Zn 69: -0.77 3.64 -0.67; O 98: 3.15 0.85 1.99; Ga 38: 2.07 1.13 -3.14; Ga 50: -1.72 -3.64 -0.74", "nuclei": [{"nucleus": "²H of atom 170", "is": "an H on metal", "neighbours_(and_how_many_O_each_metal_has)": "Ga at 1.61 Å (3 O), In at 2.00 Å (5 O); nearest O at 2.59 and 2.68 Å", "C_Q_MHz": {"r²SCAN": 0.075, "LAK": 0.078, "HSE06": 0.076}, "η": {"r²SCAN": 0.32, "LAK": 0.32, "HSE06": 0.33}}, {"nucleus": "¹⁷O of atom 89", "is": "the most changed O within 4 Å", "neighbours_(and_how_many_O_each_metal_has)": "Ga at 1.82 Å (3 O), Ga at 1.87 Å (4 O), In at 2.38 Å (5 O)", "from_the_defect_Å": 2.36, "in_the_perfect_film": "Ga at 1.80 Å (4 O), Ga at 1.85 Å (4 O), In at 2.35 Å (5 O)", "moved_from_there_Å": 0.24, "in_the_perfect_film_in_r²SCAN": {"C_Q_MHz": 5.78, "η": 0.37}, "C_Q_MHz": {"r²SCAN": 6.8, "LAK": 6.35, "HSE06": 7.05}, "η": {"r²SCAN": 0.26, "LAK": 0.27, "HSE06": 0.25}}, {"nucleus": "⁷¹Ga of atom 44", "is": "the nearest metal to an H on metal", "neighbours": "O at 1.79, 1.84 and 1.91 Å; H at 1.61 Å; nearest metal Ga at 2.82 Å", "from_the_defect_Å": 1.61, "in_the_perfect_film": "O at 1.81, 1.82, 1.85 and 1.95 Å; nearest metal Ga at 2.83 Å", "moved_from_there_Å": 0.15, "in_the_perfect_film_in_r²SCAN": {"C_Q_MHz": 23.2, "η": 0.63}, "C_Q_MHz": {"r²SCAN": 19.9, "LAK": 20.0, "HSE06": 20.4}, "η": {"r²SCAN": 0.79, "LAK": 0.78, "HSE06": 0.82}}], "other_atoms_within_4_Å": {"columns": "the atom (and its neighbours), its distance from the defect in Å, C_Q in MHz in the perfect film in r²SCAN, the same here in r²SCAN, LAK and HSE06, and η here in r²SCAN", "rows": ["In 17 (5 O and 1 H, was 5 O) 2.00 329 -315 -313 -336 0.55", "Ga 51 (3 O, was 4 O) 2.36 24.6 64.1 64.1 66.4 0.20", "O 119 (InGaZn) 2.64 2.70 2.55 2.45 2.62 0.86", "Zn 67 (4 O) 2.76 12.8 14.4 14.8 14.5 0.26", "O 150 (InGa2Zn, was Ga2Zn) 2.78 4.68 2.17 2.10 2.19 0.82", "O 120 (Ga2Zn2) 2.84 -1.15 -1.39 -1.41 -1.36 0.78", "O 75 (In2Ga2) 2.84 -2.09 -2.32 -2.18 -2.43 0.56", "O 73 (Ga3) 2.92 5.37 5.20 5.00 5.32 0.84", "O 136 (InGa2Zn) 3.01 -2.15 -1.98 -1.94 -2.03 0.63", "O 139 (In2Zn) 3.02 5.66 6.01 5.52 6.28 0.69", "O 112 (InGaZn) 3.04 5.26 6.08 5.67 6.29 0.58", "O 117 (InGaZn) 3.20 6.38 6.54 6.13 6.73 0.45", "Ga 18 (4 O) 3.46 17.4 21.0 20.9 21.8 0.58", "In 3 (6 O, was 5 O) 3.60 244 344 342 358 0.21", "Ga 29 (5 O) 3.64 -9.6 -10.9 -11.0 -11.3 0.51", "Zn 69 (5 O) 3.78 -13.0 -10.1 -10.4 -10.4 0.99", "O 98 (In2Ga) 3.83 5.65 5.04 4.68 5.29 0.33", "Ga 38 (5 O) 3.92 20.0 19.8 19.9 20.5 0.18", "Ga 50 (4 O) 3.97 -20.2 -17.2 -17.3 -17.9 0.76"]}, "run_times": ["r²SCAN ground state, with core levels and field gradients, in VASP, 2 runs (171 atoms): 533 to 551 s each on 16 vCPUs (AMD EPYC, Intel Xeon).", "LAK ground state, with core levels and field gradients, in VASP (171 atoms): 752 s on 16 vCPUs (AMD EPYC).", "HSE06 ground state, with core levels and field gradients, in VASP (171 atoms): 2,330 s on 16 vCPUs (AMD EPYC)."]}